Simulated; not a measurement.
{"property": "capture of carriers at a defect's level", "host": "wurtzite AlN", "formula": "AlN", "space_group": "P6_3mc", "defect": "Ca on a site of Al next to Li on a site of Al", "symbol": "Ca_Al–Li_Al", "level": "(-2/-3)", "series": ["Capture at the levels of Ca_Al–Li_Al in wurtzite AlN", "Capture at the (-2/-3) level of Ca_Al in wurtzite AlN, alone and with a neighbouring defect", "Capture at the (-2/-3) level of Li_Al in wurtzite AlN, alone and with a neighbouring defect"], "method": "Every value is calculated by DFT, and not measured, in our plane-wave PAW DFT code. Each is under its method's name: the screened hybrid HSE06; DD-r²SCAN, which is r²SCAN with a share of 1/ε∞ = 0.236 of unscreened exact exchange; the middle-range hybrid HISS; or plain r²SCAN, whose gap is too narrow. The cell has 160 sites, on r²SCAN's lattice, with one mean-value k-point and smooth cutoffs centred on 480 eV (HSE06 and HISS) and 510 eV (DD-r²SCAN and r²SCAN). Each charge's start came from a search of many sites, shapes and spins in r²SCAN and HSE06, on an earlier build. HSE06 relaxed those starts. To find two states that a downhill path joins, one charge's structure is then given the other charge and relaxed. Each method relaxed both states at those spins, and followed each along the line through the minima, with closed shells kept unpolarised. Lower electronic states were searched for at both minima's structures, and not at the other points. The points take a looser SCF tolerance than the default, which moved a test's energy by under 0.2 meV. Where the carrier leaves its orbital on the defect, the difference of the two curves is extended as a straight line. Levels have Kumagai and Oba's correction (Phys. Rev. B 89, 195205), and count from that method's own band edges. The ions beyond the cell are added, as a second vibration that a point charge displaces, to the relaxation energies, Huang–Rhys factors, light, barriers and cross-sections. Cross-sections follow Alkauskas, Yan and Van de Walle (Phys. Rev. B 90, 075202), on each method's anharmonic curves. All take HSE06's electron–phonon coupling with the bands within 26 meV of the edge, uncorrected for the cell's charge, and a point charge's Sommerfeld factor at HSE06's harmonic mean mass. That analysis is by our own code. There is no spin–orbit coupling, dispersion term, vibrational entropy or narrowing of the gap by vibrations.", "lab_check": {"result": "This kind missed most of the marks that were set before it was compared with measurements. Only its levels passed. The figures are HSE06's, mostly for Si, Ge and GaN, and no gate oxide or silicon nitride was checked.", "levels": "Passed in HSE06 and DD-r²SCAN, and missed in the other two. 55 of 57 were found, and missed by 0.13 eV on average (10% of the gap), and by up to 0.67. DD-r²SCAN's missed by 0.13, HISS's by 0.18 and r²SCAN's by 0.28. Differences within a host missed by 0.14 eV, which is 90% of their mean size, though those over 0.2 eV had the right sign in 93% of pairs. The only three in oxides (Ga₂O₃ and ZnO) were all about 0.4 eV too shallow (34 to 71% of their depth). HSE06's gaps of GaN and AlN are 8% too narrow, and the other hybrids' 5 to 16% too wide. Oxides' gaps may be further off.", "relaxation_energies": "Missed. 20 were too large by 0.17 eV on average (53% of the measured mean), as an offset and not a factor, and the other hybrids' were larger still. In GaN about 0.07 eV of that comes from how the measured ones are defined. Changes within a host were good to 28%, and those over 0.1 eV had the right sign in 96% of pairs. Ten phonon energies were 37% too low, largely as they leave out the ions beyond the cell.", "light": "Missed. All 16 energies were too low, by 0.45 eV on average (17%; DD-r²SCAN's missed by 12% and HISS's by 11%) and by up to 1.3 in ZnO, though changes over 0.2 eV within a host all had the right sign. Ten widths in GaN were within 11% on average, but their order was unreliable.", "cross_sections": "Missed badly. 30 of 44 got a value. The 16 that release under three times their relaxation energy were off by a median factor of 10, and by up to 10⁵. The other 14 were off by a median factor of about 6,000, and by up to 10¹⁰ or more, nearly all too low, as were all 7 at attractive centres.", "barriers": "Missed. The cross-sections' own had a value for only 11, which missed by 0.02 eV on average, or as much as their size. Of the 16 classical barriers on the curves, 8 were under 0.1 eV, and the rest were 0.12 to 2.3 eV. So a high barrier or a small cross-section here doesn't show that the real capture is slow."}, "known_error": "A random sample, of 69 levels of 25 defects, was repeated in HSE06 in a cell about twice as large, at one k-point. In gaps over 2 eV the levels moved by 0.3% of the gap on average, the relaxation energies by 1.5% of their mean and the barriers by 5% of theirs. In narrower gaps those were 1.3%, 7% and 27%, the last mostly in a few cases. Cross-sections typically moved under twofold, but at worst by over 10⁵ (in Ge). By the later, fuller set of those repeats, about one in nine distances between the minima, and one in seven Huang–Rhys factors, moved by 10% or more. Searching 26 crossings in all coordinates changed their barriers by about 20% of their mean, and lowered 5 by over 0.1 eV. In a small cell, VASP's HSE06 repeated 172 sums of the two relaxation energies to 0.3% of their mean in the wider gaps, and to 0.5% in the narrower. In one more it ended in another electronic state, and was 55% higher. A barrier that rests on an extended curve is rough. Searching 61 defects again, with three times the random moves, found a lower state at 7 of their 183 stable charges (4%).", "definitions": "Q is the mass-weighted distance along the straight line from the higher charge's minimum (x = 0) to the lower's (x = 1). A charge's relaxation energy is its energy at the other's structure above its own minimum. Its phonon energy is from the cell's curvature along Q about that minimum, and its Huang–Rhys factor counts the phonons in its relaxation. A barrier on the curves is the least classical energy at which the two states meet, with the carrier at its band's edge. Tunnelling or a crossing off the line can make a real activation energy far lower, and a repulsive centre's field adds to it. Marcus's is (released − λ)²/4λ, for the mean relaxation energy λ, where the two are within twofold. A capture is inverted if it releases more than the final charge's relaxation energy. Light's energies are vertical ones, between the level and that band's edge. They're given where they lie in the gap and both charges keep the carrier on the defect, and don't show that it glows. A width is at half height, for a Gaussian. It takes one vibration along the line for all those in the cell, and so is narrower than they would give wherever soft and stiff ones both take part. A cross-section is for direct capture by many phonons alone, into one final structure, and is the coefficient over √(3kT/m), with the density-of-states mass. It leaves out capture through excited or hydrogen-like states, other vibrations, Auger capture and light, so a real one can be far larger. The carrier is taken to be in its band, though many oxides trap holes by themselves. A host's atom between the sites, with an empty site beside it, has sometimes just swung aside by about 1 Å, with its bonds whole. A small v is a vacancy.", "notes_with_values_in_HSE06_unless_they_name_another_method": ["Some of these results are doubtful; see the notes after them."], "band_gap_eV": {"HSE06": 5.59, "DD-r²SCAN": 6.65, "HISS": 6.62, "r²SCAN": 4.91}, "level_above_valence_band_eV": {"HSE06": 2.58, "DD-r²SCAN": 3.15, "HISS": 3.08, "r²SCAN": 2.12}, "distance_between_the_minima_u½Å": {"HSE06": 2.2, "DD-r²SCAN": 2.35, "HISS": 2.44, "r²SCAN": 2.03}, "longest_move_of_an_atom_Å": {"HSE06": 0.33, "DD-r²SCAN": 0.36, "HISS": 0.38, "r²SCAN": 0.32}, "part_of_each_relaxation_energy_from_ions_beyond_the_cell_eV": 0.2, "states": [{"charge": -2, "net_spin_μB": 1, "structure_in_HSE06": "One Ca lies on a 4-fold site of Al, with 4 N at 2.17 to 2.22 Å. One Li lies on a 4-fold site of Al, with 4 N at 1.99 to 2.04 Å. Those two atoms are 3.00 Å apart.", "relaxation_energy_eV": {"HSE06": 0.86, "DD-r²SCAN": 1.02, "HISS": 1.14, "r²SCAN": 0.68}, "phonon_energy_meV": {"HSE06": 42, "DD-r²SCAN": 45, "HISS": 46, "r²SCAN": 40}, "Huang_Rhys_factor": {"HSE06": 17.0, "DD-r²SCAN": 20.0, "HISS": 22.0, "r²SCAN": 14.0}}, {"charge": -3, "net_spin_μB": 0, "structure_in_HSE06": "One Ca lies on a 4-fold site of Al, with 4 N at 2.20 to 2.25 Å. One Li lies on a 4-fold site of Al, with 4 N at 2.00 to 2.03 Å. Those two atoms are 2.95 Å apart. Of the host's other atoms, these have drawn together: Al–N from 3.08 to 2.18 Å.", "relaxation_energy_eV": {"HSE06": 0.83, "DD-r²SCAN": 0.9, "HISS": 0.93, "r²SCAN": 0.73}, "phonon_energy_meV": {"HSE06": 37, "DD-r²SCAN": 37, "HISS": 37, "r²SCAN": 36}, "Huang_Rhys_factor": {"HSE06": 19.0, "DD-r²SCAN": 20.0, "HISS": 21.0, "r²SCAN": 16.0}}], "electron_capture": {"reaction": "Ca_Al–Li_Al(-2) + e⁻ → Ca_Al–Li_Al(-3)", "centre": "repulsive", "energy_released_eV": {"HSE06": 3.01, "DD-r²SCAN": 3.5, "HISS": 3.54, "r²SCAN": 2.78}, "barrier_on_the_curves_eV": {"HSE06": "over 2.5", "DD-r²SCAN": "over 2.5", "HISS": "over 2.5", "r²SCAN": "over 2.5"}, "Marcus's_barrier_eV": {"HSE06": 1.39, "DD-r²SCAN": 1.69, "HISS": 1.51, "r²SCAN": 1.54}, "emitted_light_eV": {"HSE06": 2.18, "DD-r²SCAN": 2.6, "HISS": 2.6, "r²SCAN": 2.05}, "its_width_at_0_K_eV": {"HSE06": 0.47, "DD-r²SCAN": 0.47, "HISS": 0.47, "r²SCAN": 0.45}, "absorbed_light_that_frees_the_carrier_eV": {"HSE06": 3.87, "DD-r²SCAN": 4.52, "HISS": 4.67, "r²SCAN": 3.46}, "doubts_on_the_cross_section": "In HSE06 the capture releases over three times its relaxation energy, where one vibration gives far too little, and other routes usually take over.", "direct_multiphonon_cross_section_at_300_K_cm²": {"HSE06": "under 1e-24", "DD-r²SCAN": "under 1e-24", "HISS": "under 1e-24", "r²SCAN": "under 1e-24"}, "in_HSE06": {"coupling_eV_per_u½Å": 0.018, "coupling_taken_at": "Ca_Al–Li_Al(-2)", "Sommerfeld_factor_at_300_K": 0.00012}}, "hole_capture": {"reaction": "Ca_Al–Li_Al(-3) + h⁺ → Ca_Al–Li_Al(-2)", "centre": "attractive", "energy_released_eV": {"HSE06": 2.58, "DD-r²SCAN": 3.15, "HISS": 3.08, "r²SCAN": 2.12}, "barrier_rests_on_an_extended_curve_in": "HSE06, DD-r²SCAN and HISS", "barrier_on_the_curves_eV": {"HSE06": "1.1 to 2.2, by where the extension begins", "r²SCAN": "not found, as the level stops moving"}, "Marcus's_barrier_eV": {"HSE06": 0.9, "DD-r²SCAN": 1.25, "HISS": 1.01, "r²SCAN": 0.72}, "emitted_light_eV": {"HSE06": 1.72, "DD-r²SCAN": 2.13, "HISS": 1.94, "r²SCAN": 1.45}, "its_width_at_0_K_eV": {"r²SCAN": 0.4}, "absorbed_light_that_frees_the_carrier_eV": {"HSE06": 3.41, "DD-r²SCAN": 4.04, "HISS": 4.01, "r²SCAN": 2.85}, "doubts_on_the_cross_section": "An attractive centre often captures much faster through its hydrogen-like states.", "direct_multiphonon_cross_section_at_300_K_cm²": {"DD-r²SCAN": 5.7e-23, "HISS": 1.4e-20}, "its_range_among_the_hybrids_in_decades": 2.4, "in_HSE06": {"coupling_eV_per_u½Å": 0.012, "coupling_taken_at": "Ca_Al–Li_Al(-2)", "Sommerfeld_factor_at_300_K": 47.0}}, "agreement_between_methods": {"the_level_lies": {"in the gap's lower half": "HSE06, DD-r²SCAN, HISS and r²SCAN"}, "the_lower_barrier_on_the_curves_is": {"the hole's": "DD-r²SCAN and HISS"}, "the_electron's_capture_is": {"inverted": "HSE06, DD-r²SCAN, HISS and r²SCAN"}, "the_hole's_capture_is": {"inverted": "HSE06, DD-r²SCAN, HISS and r²SCAN"}, "range_of_λ_among_the_hybrids_as_percent_of_its_mean": 20}, "atoms_in_HSE06": {"orbital_that_takes_the_carrier": "By Löwdin's projections at x = 0.5 and one k-point, which can make like atoms differ, it has 55% on N4 (mostly p) and 16% on N3 (mostly p), and 3% on the half of the atoms that is furthest from the defect.", "bonds_and_near_distances_that_change_most_Å_from_-2_to_-3": ["Al1–N4 2.665 → 2.181", "Al1–N8 1.926 → 2.203", "Al4–N9 1.934 → 1.989", "Al2–N4 1.846 → 1.796", "N4–Al3 1.846 → 1.796", "N4–Ca1 2.197 → 2.241"], "columns": "atom | place at x = 0, in Å from the defect's middle | move to x = 1, in Å | moments at x = 0 and 1, in μB | Bader charges likewise", "nearest_atoms": ["Ca1 | 0.00 -0.89 -1.21 | 0.00 -0.01 0.11 | 0.06 0.00 | 1.44 1.44", "Li1 | 0.00 0.89 1.21 | 0.00 -0.03 0.07 | 0.01 0.00 | 0.86 0.86", "N1 | -1.66 1.75 0.52 | 0.00 0.00 0.01 | 0.00 0.00 | -2.45 -2.45", "N2 | 1.66 1.74 0.51 | 0.00 0.00 0.01 | 0.00 0.00 | -2.45 -2.45", "N3 | 0.00 0.76 3.22 | 0.00 0.07 0.06 | 0.09 0.00 | -2.38 -2.45", "N4 | 0.00 -1.13 0.98 | 0.00 0.00 0.15 | 0.63 0.00 | -1.77 -2.39", "N5 | 0.00 1.12 -2.04 | 0.00 -0.02 0.01 | 0.01 0.00 | -2.39 -2.40", "N6 | -1.75 -2.02 -1.99 | 0.01 0.00 0.01 | 0.00 0.00 | -2.40 -2.41", "N7 | 1.75 -2.02 -1.99 | -0.01 0.00 0.01 | 0.00 0.00 | -2.40 -2.41", "Al1 | 0.00 -1.01 3.64 | 0.00 0.01 -0.33 | 0.01 0.00 | 2.49 2.49", "Al2 | 1.63 -1.96 1.25 | -0.03 0.01 0.01 | 0.03 0.00 | 2.48 2.47", "Al3 | -1.63 -1.96 1.25 | 0.03 0.01 0.01 | 0.03 0.00 | 2.48 2.47", "Al4 | 0.00 0.78 6.08 | 0.00 -0.02 -0.08 | 0.00 0.00 | 2.48 2.48", "N9 | -0.01 0.77 8.01 | 0.00 0.00 -0.03 | 0.00 0.00 | -2.48 -2.48"]}, "curves_in_HSE06": {"columns": "x | Q in u½Å | the cell's energy in eV above its own minimum, of Ca_Al–Li_Al(-2) | of Ca_Al–Li_Al(-3). Brackets mark a point that the curve leaves out, as one charge's electrons are changing their state there or before it, and a dash one that wasn't obtained.", "points": ["-1.31 | -2.87 | 2.645 | 4.521", "-1.01 | -2.22 | 1.437 | 3.092", "-0.70 | -1.55 | 0.634 | 2.028", "-0.39 | -0.86 | 0.179 | 1.266", "0.00 | 0.00 | 0.000 | 0.629", "0.25 | 0.55 | 0.060 | 0.357", "0.50 | 1.10 | 0.217 | 0.165", "0.75 | 1.65 | 0.435 | 0.044", "1.00 | 2.20 | (0.659) | 0.000", "1.46 | 3.20 | (1.034) | 0.204", "1.75 | 3.84 | (1.483) | 0.669", "2.01 | 4.42 | – | 1.477", "2.24 | 4.92 | – | 2.690"]}, "host_crystal": {"primitive_cell_Å": ["3.1071 0.0000 0.0000", "-1.5536 2.6908 0.0000", "0.0000 0.0000 4.9789"], "supercell_matrix": [[-4, 0, 0], [1, -2, 2], [2, 5, 0]], "nearest_image_Å": 12.4, "means_over_directions_in_r²SCAN": {"optical_permittivity": 4.24, "static_permittivity": 8.23, "mean_longitudinal_optical_phonon_meV": 113}, "masses_of_one_band_and_valley_in_HSE06": {"electron": {"density_of_states": 0.3, "harmonic_mean": 0.3}, "hole": {"density_of_states": 1.6, "harmonic_mean": 0.64}}}, "notes_on_the_results": {"notes_with_values_in_HSE06_unless_they_name_another_method": ["This Ca_Al–Li_Al(-2) lies 0.04 eV above the lowest that was found at that charge. The level between the two charges' lowest states is at 2.63 eV from the valence band's edge.", "In the search for starts this pair at -3 lay above its separated parts at every Fermi level, so there it isn't bound, and would last only while they can't move.", "In HSE06 the range of the hole's barrier includes an extension from a point at which two orbitals seem to mix, which tends to be too high.", "In HSE06 the curves leave out one or more points at or between the minima, from where the energy or slope breaks from their trend, so barriers beyond that are less sure.", "In DD-r²SCAN and HISS the carrier changes its orbital on the defect between the minima. The curves keep to one orbital, so barriers beyond that change are less sure.", "In r²SCAN the level stops moving along the line before it reaches the valence band. An excited state, which an extended curve may follow, or other motions could still take it there, so this doesn't show that holes are captured slowly.", "In r²SCAN the carrier moves to other atoms on the way to the valence band, and the curves follow it. Its first orbital might still reach the band."]}, "run_times": ["HSE06 relaxation and search for lower electronic states in our DFT code, 3 runs (160 atoms): 22 to 44 s each on one H100.", "HSE06 in our DFT code: both charges' relaxations, the points of both curves, and the searches for lower electronic states (160 atoms): 124 s on one H100.", "HSE06 relaxation of the perfect supercell, and band edges in the primitive cell, in our DFT code (160 atoms): 16 s on one H200.", "HSE06 electron–phonon couplings with the band edges in our DFT code (160 atoms): 84 s on one H100.", "DD-r²SCAN in our DFT code: both charges' relaxations, the points of both curves, and the searches for lower electronic states (160 atoms): 160 s on one H100.", "DD-r²SCAN relaxation of the perfect supercell, and band edges in the primitive cell, in our DFT code (160 atoms): 17 s on one H200.", "HISS in our DFT code: both charges' relaxations, the points of both curves, and the searches for lower electronic states (160 atoms): 198 s on one H100.", "HISS relaxation of the perfect supercell, and band edges in the primitive cell, in our DFT code (160 atoms): 34 s on one H200.", "r²SCAN in our DFT code: both charges' relaxations, the points of both curves, and the searches for lower electronic states (160 atoms): 439 s on 32 vCPUs (Intel Xeon 6975P-C).", "r²SCAN relaxation of the perfect supercell, and band edges in the primitive cell, in our DFT code (160 atoms): 12 s on one H200."]}